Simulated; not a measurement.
{"formula": "FeCoGa", "space_group": "I4mm", "property": "magnetic ground state among collinear orders", "method": {"name": "r²SCAN", "program": "dft", "known_error": "On metals of V to Ni other than oxides and halides in our tests, it told rightly whether a magnet has a net moment or is an antiferromagnet in 82 of 96, made strong magnets' net moments 14% too large on average, and gave moments to 13 of 22 that have no magnetic order. Its competing phases and elements may have used any of our builds. Put on one zero, their energies agreed within 0.13 meV per atom in nine of ten, but about one magnetic run in fifty ended in another state."}, "notes": ["The moments are spins alone, and a site's is that within a sphere whose radius is about 0.4 of its atom's shortest bond.", "r²SCAN puts the magnetic metals Cr, Fe and Co too low in energy beside many of their compounds, so one that has been made can seem unstable, most of all where that element is among its competing phases.", "Plain r²SCAN's moments in the antiferromagnetic metals that we tested were about right where the measured ones are large, but 1 to 2 μB too high where those are about 2 μB or less. Plain r²SCAN also gives moments, small or large, to many metals that have no magnetic order."], "caution": "Some of these results are doubtful; see the notes after them.", "structure": {"cell": {"a": 2.898, "c": 8.673}, "sites": [["Fe", "2a", 0, 0, 0], ["Co", "2a", 0, 0, 0.3504], ["Ga", "2a", 0, 0, 0.6798]], "relaxed_in": "r²SCAN", "starting_structure": "a calculated one from the Alexandria database"}, "values": {"magnetic_order": "antiferromagnetic", "kind_of_order_is_decided_in_this_method": true, "net_moment_μB_per_formula_unit": 0.0, "site_moments_μB": {"Fe": [2.84, -2.84], "Co": [1.71, -1.71]}, "list_of_orders": [{"order": "the ground state's order (spins opposed in none of the Co–Fe pairs at 2.42 Å, none of the Fe–Fe pairs at 2.94 Å and all of the Co–Fe pairs at 2.98 Å)", "energy_meV_per_magnetic_atom": -7.1}, {"order": "parallel spins", "energy_meV_per_magnetic_atom": 0}, {"order": "spins opposed in 1/4 of the Co–Fe pairs at 2.42 Å, 1/4 of the Fe–Fe pairs at 2.94 Å and half of the Co–Fe pairs at 2.98 Å", "energy_meV_per_magnetic_atom": 120}]}, "ground_state": {"method": "r²SCAN", "program": "dft", "energy_above_hull_meV_per_atom": 93}, "notes_on_the_results": {"notes": ["By their coarse meshes of k-points, the list's energies can be several meV off.", "Spins are parallel out to 2.90 Å, and opposed in all of the Co–Fe pairs at 3.04 Å and in none of the Co–Co pairs at 4.10 Å. The spins form (001) layers 1.3 to 3.0 Å apart, two up and two down.", "This is the lowest state found from 11 collinear starts. The list's distances and energies, per Fe or Co atom, are from rougher runs with fewer k-points, on the structure relaxed from parallel spins. With the two compared states relaxed and with the full k-points, this state lies 11.1 meV per Fe or Co atom below parallel spins. The list leaves out further states, from +220 up."]}}